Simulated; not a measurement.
{"formula": "CsBiMgF6", "space_group": "Imma", "property": "band gap", "method": {"name": "HSE06, without phonons or spin–orbit coupling, but for the values that name the coupling", "program": "dft", "known_error": "In our tests on 56 compounds of Tl, Pb or Bi, HSE06 without spin–orbit coupling missed the measured gap by 0.5 eV on average, and was usually too wide."}, "notes": ["The change that spin–orbit coupling makes to the gap is from HSE06 made self-consistent with it.", "In our tests on 16 gaps under 4 eV, HSE06 with the coupling was 0.2 eV narrower than measured on average, and it can be 1 eV narrower in an ionic crystal."], "values": {"band_gap_eV": 5.56, "gap_type": "direct", "valence_top_at": "Γ", "conduction_bottom_at": "Γ", "least_direct_gap_eV": 5.56, "band_gap_with_spin_orbit_eV": 4.76, "least_direct_gap_with_spin_orbit_eV": 4.76}, "structure": {"cell": {"a": 7.636, "b": 8.142, "c": 10.594}, "sites": [["Cs", "4e", 0, 0.25, 0.5748], ["Bi", "4a", 0, 0, 0], ["Mg", "4c", 0.25, 0.25, 0.25], ["F", "4e", 0, 0.25, 0.2601], ["F", "4e", 0, 0.25, 0.8975], ["F", "16j", 0.2348, 0.0765, 0.116]], "relaxed_in": "r²SCAN", "starting_structure": "a calculated one from the Alexandria database"}, "ground_state": {"method": "r²SCAN", "program": "dft", "energy_above_hull_meV_per_atom": 38, "band_gap_eV": 4.69, "band_gap_with_spin_orbit_eV": 3.9, "magnetic_order": "none"}, "run_times": {"this_property": ["HSE06 single point with band energies (18 atoms, 16 k-points, bands at 3 k-points): 24 s on 16 vCPUs (Intel Xeon).", "HSE06 single point (18 atoms, 16 k-points): 19 s on 16 vCPUs (Intel Xeon).", "HSE06+SOC single point (18 atoms, 16 k-points): 2.5 min on 16 vCPUs (Intel Xeon).", "Together these used 52 vCPU-minutes."]}}